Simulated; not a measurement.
{"formula": "BaPd2S4", "space_group": "P2_1/m", "property": "effective masses", "method": {"name": "r²SCAN without spin–orbit coupling or phonons, as the bare bands' conductivity masses, averaged over each edge's carriers at 300 K", "program": "The DFT code and BoltzTraP2 26.3.1", "known_error": "In our tests against HSE06 with spin–orbit coupling, r²SCAN's mean masses were 8% off for the electrons of 12 semiconductors and 13% off for the holes of nine, which were mostly too light."}, "notes": ["A carrier's mass is the harmonic mean over directions.", "The distance to the next band is the least at one k-point, among the states within 0.1 eV of the edge.", "Coordinates of k are in the reciprocal axes of the conventional cell."], "caution": "Some of these results are doubtful; see the notes after them.", "structure": {"cell": {"a": 6.752, "b": 6.819, "c": 7.27, "beta": 110.03}, "sites": [["Ba", "2e", 0.2851, 0.25, 0.4945], ["Pd", "2a", 0, 0, 0], ["Pd", "2e", 0.5172, 0.25, 0.0109], ["S", "2e", 0.0264, 0.25, 0.7877], ["S", "2e", 0.7964, 0.25, 0.5096], ["S", "4f", 0.3676, 0.0047, 0.1443]], "relaxed_in": "r²SCAN", "starting_structure": "a calculated one from the Materials Project"}, "values": {"electron_mass_mₑ": 0.84, "electron_masses_by_direction_mₑ": {"at 10° from the normal to the bc plane": 0.47, "at 10° from c": 1.4, "along b": 1.4}, "electron_density_of_states_mass_mₑ": 1.0, "effective_density_of_conduction_states_at_300_K_per_cm3": 2.6e+19, "conduction_bottom_at": "zone-boundary point k = (0.5, 0, −0.5)", "distance_to_the_next_conduction_band_eV": 0.84, "hole_mass_mₑ": 1.9, "hole_masses_by_direction_mₑ": {"at 22° from the normal to the ab plane": 1.2, "along b": 2.4, "at 22° from a": 3.3}, "hole_density_of_states_mass_mₑ": 5.1, "effective_density_of_valence_states_at_300_K_per_cm3": 2.9e+20, "valence_top_at": "near k = (0.29, 0.22, 0.14)", "distance_to_the_next_valence_band_eV": 0.07}, "ground_state": {"method": "r²SCAN", "program": "dft", "energy_above_hull_meV_per_atom": 0, "magnetic_order": "none"}, "notes_on_the_results": {"notes": ["HSE06 puts the valence top at zone-boundary point k = (0.5, 0, 0), so the holes' masses may differ from these.", "The remaining notes are on the crystal's structure and ground state.", "At its size, the gap in r²SCAN is typically 20 to 40% too narrow, by our tests, and can be under half the real one."]}, "run_times": {"this_property": ["r²SCAN single point with band energies, 6 runs (14 atoms, 36 k-points): from 8 s (bands at 111 k-points) to 39 s (bands at 320 k-points) on 16 vCPUs, summing to 2.1 min.", "r²SCAN single point with band energies (14 atoms, 36 k-points, bands at 1 k-point): 7 s on 4 vCPUs (AMD EPYC).", "BoltzTraP2, band interpolation and Boltzmann transport (14 atoms, 6 bands, 655 irreducible k-points): 30 s on 4 vCPUs (AMD EPYC).", "Together these used 37 vCPU-minutes."]}}